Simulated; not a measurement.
{"formula": "CaO", "space_group": "Fm-3m", "property": "sound speeds, the Debye temperature, and rough estimates of the thermal conductivity", "method": {"name": "Christoffel's equation for sound, starting from the crystal as relaxed in LAK", "program": "VASP 6.6.1", "run_in": "LAK", "by_quantity": ["Debye temperature, longitudinal speed of sound, transverse speed of sound: LAK, from the elastic constants"], "in_general": "The elastic constants, from strained cells in the ground state's own method, give the speeds and the Debye temperature. Cahill's model gives the conductivity of a glass, and Slack's formula a rough one for the crystal, with no scattering calculated and the anharmonicity guessed from Poisson's ratio. In our test on 51 measured crystals, with r²SCAN's elastic constants, Slack's was typically off by a factor of 2.6, either way. The ground state's own program gives the stresses. Our own scripts fit the elastic constants to them, and apply the published formulas."}, "structure": {"cell": {"a": 4.819}, "sites": [["Ca", "4a", 0, 0, 0], ["O", "4b", 0.5, 0.5, 0.5]], "relaxed_in": "LAK", "starting_structure": "a measured one from the Crystallography Open Database"}, "values": {"longitudinal_sound_speed_of_a_polycrystal_in_km/s": 8.21, "shear_sound_speed_of_a_polycrystal_in_km/s": 4.95, "Debye_mean_of_the_sound_speeds_in_km/s": 5.48, "highest_sound_speed_in_any_direction_in_km/s": 8.28, "lowest_sound_speed_in_any_direction_in_km/s": 4.9, "acoustic_impedance_of_a_polycrystal_in_MRayl": 27.3, "Debye_temperature_from_the_elastic_constants_in_K": 677, "least_lattice_thermal_conductivity_at_300_K_by_Cahill's_model_in_W/(m_K)": 1.32, "lattice_thermal_conductivity_at_300_K_by_Slack's_formula_in_W/(m_K)": 79.6}, "notes_on_the_results": {"notes": ["Sound, from the elastic constants by VASP's LAK: in a polycrystal 8.21 km/s lengthwise and 4.95 in shear, from a bulk modulus of 116 GPa, a shear modulus of 81.6 GPa and a density of 3.33 g/cm³. Its acoustic impedance is 27.3 MRayl.", "The three waves' speeds in km/s are 8.28, 4.90 and 4.90 along a. Over all directions they range from 4.90 to 8.28.", "Debye temperature: 677 K, from a mean speed of 5.48 km/s, which is over the single crystal's directions and weights the slowest waves most.", "Cahill's model gives 1.32 W/(m K) at 300 K for the conductivity that its lattice would have as a glass, which is roughly the least that it could have.", "Slack's formula gives 80 W/(m K) at 300 K, for 2 atoms in the primitive cell and a Grüneisen parameter of 1.34, which is only guessed from Poisson's ratio, 0.21. No scattering of phonons was calculated."]}, "run_times": {"this_calculation": ["The learned potential PET-OMat, finite-difference Hessian to precondition DFT's relaxation, 2 runs (2 atoms): 1 to 2 s each on 4 vCPUs (AMD EPYC).", "VASP, LAK relaxation in a fixed cell for the elastic constants, 2 runs (2 atoms, 9×9×9 k-mesh, 1 step): 23 to 25 s each on 4 vCPUs (AMD EPYC).", "Together these used 3.4 vCPU-minutes."]}}